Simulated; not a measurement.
{"formula": "Li4Sr2PbGe", "space_group": "Pmm2", "property": "relaxed structure and formation energy", "method": {"name": "r²SCAN", "program": "dft", "known_error": "On alloys and other crystals with few anions or none in our tests, it missed measured formation enthalpies by 0.05 eV per atom and volumes by 1.5% on average. Its competing phases and elements may have used any of our builds. Put on one zero, their energies agreed within 0.13 meV per atom in nine of ten, but about one magnetic run in fifty ended in another state."}, "notes": ["A learned potential took the relaxation's first steps, and DFT finished it. No distortion of lower symmetry was looked for, except any that an order of spins or orbitals brings, so the crystal may be unstable against one.", "The values with spin–orbit coupling rest on a further run, with no atom moved. All the others leave it out.", "The hull is built from a list of measured and predicted phases of these elements, in the same method. Most of those were relaxed by a learned potential and then loosely by DFT, which in a few left the potential's cell as it was.", "Without spin–orbit coupling, which lowers free atoms of Tl, Pb, Bi and Po, the cohesive energy is too high.", "The states at the Fermi level are averaged over about 0.1 eV.", "A label such as Li1 counts that element's sites, in the structure's order.", "The formation energy is relative to bcc Li, fcc Sr (ferromagnetic in r²SCAN, unlike the real metal; the moments lower that metal by about 8 meV per Sr atom), fcc Pb and diamond Ge.", "Our list of phases has no other structure of this formula, so none was compared."], "values": {"formation_energy_eV_per_atom": -0.498, "energy_above_hull_meV_per_atom": 7, "cohesive_energy_eV_per_atom": 2.57, "band_gap_eV": 0.0, "states_at_fermi_level_per_eV_per_atom": 0.11, "unenhanced_sommerfeld_coefficient_mJ_per_K2_per_mol_of_atoms": 0.25, "density_g_per_cm3": 4.01, "volume_Å3_per_atom": 25.01, "magnetic_order": "none", "formation_energy_with_spin_orbit_eV_per_atom": -0.505, "band_gap_with_spin_orbit_eV": 0.0, "states_at_fermi_level_with_spin_orbit_per_eV_per_atom": 0.11, "dimensions_of_bonding": 3, "is_polar": true, "nearest_neighbours_Å": {"Li–Li": 2.6, "Li–Ge": 2.7, "Li–Pb": 2.84, "Sr–Ge": 3.3}, "neighbours": {"Li1": "3 Li (1 at 2.60 and 2 at 2.74 Å), 2 Ge at 2.83 Å, 1 Pb at 2.84 Å and 4 Sr (1 at 3.33, 2 at 3.61 and 1 at 3.65 Å)", "Li2": "1 Ge at 2.70 Å, 3 Li (2 at 2.74 and 1 at 2.94 Å), 2 Pb at 2.92 Å and 4 Sr (1 at 3.48, 1 at 3.63 and 2 at 3.67 Å) [1 more Li at 3.53 Å]", "Sr1": "2 Ge at 3.30 Å, 8 Li (2 at 3.33, 2 at 3.65 and 4 at 3.67 Å) and 2 Pb at 3.49 Å", "Sr2": "2 Ge at 3.42 Å, 2 Pb at 3.46 Å and 8 Li (2 at 3.48, 4 at 3.61 and 2 at 3.63 Å)", "Pb": "6 Li (2 at 2.84 and 4 at 2.92 Å) and 4 Sr (2 at 3.46 and 2 at 3.49 Å)", "Ge": "6 Li (2 at 2.70 and 4 at 2.83 Å) and 4 Sr (2 at 3.30 and 2 at 3.42 Å)"}, "lowest_mixture_of_other_formulas": [{"formula": "Li2SrGe", "space_group": "Pmmn", "share_of_atoms": 0.5, "formation_energy_eV_per_atom": -0.489, "structure_is_from": "OQMD"}, {"formula": "Li2SrPb", "space_group": "Pmmn", "share_of_atoms": 0.5, "formation_energy_eV_per_atom": -0.52, "structure_is_from": "Alexandria"}], "energy_above_that_mixture_meV_per_atom": 7}, "structure": {"cell": {"a": 4.785, "b": 6.464, "c": 6.469}, "sites": [["Li", "2g", 0, 0.2011, 0], ["Li", "2h", 0.5, 0.273, 0.1949], ["Sr", "1a", 0, 0, 0.5265], ["Sr", "1d", 0.5, 0.5, 0.7077], ["Pb", "1b", 0, 0.5, 0.3213], ["Ge", "1c", 0.5, 0, 0.8783]], "relaxed_in": "r²SCAN", "before_relaxation": {"source": "a calculated one from the Open Quantum Materials Database", "space_group": "Pmm2", "cell": {"a": 4.747, "b": 6.474, "c": 6.404}, "sites": [["Li", "2g", 0, 0.2009, 0], ["Li", "2h", 0.5, 0.2703, 0.2013], ["Sr", "1a", 0, 0, 0.5241], ["Sr", "1d", 0.5, 0.5, 0.7188], ["Pb", "1b", 0, 0.5, 0.3243], ["Ge", "1c", 0.5, 0, 0.8823]]}}, "notes_on_the_results": {"notes": ["No moments survive from a start with parallel spins.", "It has no gap, as the valence and conduction bands overlap, by at least 0.41 eV.", "With spin–orbit coupling it has no gap, as the valence and conduction bands overlap by at least 0.32 eV. Without it there is none, as they overlap by at least 0.41 eV. The two overlaps come from different k-points, so a change in them needn't all be the coupling's."]}, "run_times": {"relaxation_and_ground_state": ["The learned potential PET-MAD, first guess at the structure, which DFT may not use (8 atoms): 14 s on 4 vCPUs (AMD EPYC).", "r²SCAN single point, 4 runs (8 atoms): from 12 s (160 k-points, light settings) to 38 s (432 k-points) on 4 vCPUs (Intel Xeon), summing to 1.7 min.", "r²SCAN relaxation (8 atoms, 200 k-points, 7 steps): 18 s on 16 vCPUs (Intel Xeon).", "r²SCAN single point with band energies, 2 runs (8 atoms, 240 k-points): 14 s (bands at 206 k-points) and 29 s (bands at 609 k-points) on 16 vCPUs (Intel Xeon).", "r²SCAN single point with band energies, 2 runs (8 atoms, 240 k-points): 17 s (bands at 14 k-points) and 28 s (bands at 20 k-points) on 4 vCPUs (Intel Xeon).", "r²SCAN single point with density of states (8 atoms, 108 k-points, 864-point k-mesh for the density of states): 18 s on 16 vCPUs (Intel Xeon).", "r²SCAN+SOC single point with density of states (8 atoms, 108 k-points, 864-point k-mesh for the density of states): 11 s on 16 vCPUs (AMD EPYC).", "r²SCAN+SOC single point with band energies (8 atoms, 108 k-points, bands at 15 k-points): 14 s on 16 vCPUs (Intel Xeon).", "Together these used 38 vCPU-minutes."]}}